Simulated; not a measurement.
{"formula": "Cd2ZnS3", "space_group": "Imm2", "property": "Seebeck coefficient against doping and temperature", "of": {"carriers": "electrons"}, "method": {"name": "Boltzmann equation at a constant relaxation time, on HSE06's bands with spin–orbit coupling, as our own script fitted them to its levels and r²SCAN's", "program": "The DFT code and BoltzTraP2 26.3.1"}, "notes": ["BoltzTraP2 interpolated the bands from 266 k-points that symmetry leaves distinct, and misses further points near the edges by about 1 meV.", "Each mass is that of one parabolic band with as many electrons and the same conductivity or Seebeck coefficient.", "The values without an axis are for grains of all orientations side by side.", "While one sign of carrier conducts, the coefficient depends on how the relaxation time changes with energy, and not on its length. The second set of values has scattering in proportion to the density of states, which in doped crystals missed measurements by more, nearly always falling short, and sometimes had the wrong sign.", "The highest power factor is sought among the dopings of 10¹⁷ to 10²¹ per cm³ that give the coefficient the carriers' own sign, and leave the Fermi level within 0.5 eV of the gap.", "Doping only moves the Fermi level in the static crystal's bands, which is crude at 10²¹ per cm³. Phonon drag and polarons are left out, and whether the crystal can be so doped or so heated isn't calculated.", "The remaining notes are on the crystal's structure and ground state.", "The gap in r²SCAN is typically 20 to 30% too narrow, by our tests."], "caution": "Some of these results are doubtful; see the notes after them.", "structure": {"cell": {"a": 4.013, "b": 12.119, "c": 5.743}, "sites": [["Cd", "4d", 0, 0.3368, 0], ["Zn", "2a", 0, 0, 0.0013], ["S", "2b", 0, 0.5, 0.7219], ["S", "4d", 0, 0.1578, 0.7689]], "relaxed_in": "r²SCAN", "starting_structure": "a calculated one from the Alexandria database"}, "values": {"net_doping_per_cm3": [1e+18, 1e+19, 1e+20, 1e+21], "seebeck_coefficient_microvolt_per_K": {"300 K": [-276, -108, -28, null], "600 K": [-366, -180, -56, null], "900 K": [-421, -230, -83, null]}, "seebeck_coefficient_with_scattering_by_density_of_states_microvolt_per_K": {"300 K": [-226, -73, -11, null], "600 K": [-313, -132, -25, null], "900 K": [-364, -176, -40, null]}, "seebeck_coefficient_by_axis_microvolt_per_K": {"a": {"300 K": [-275, -108, -28, null], "600 K": [-366, -180, -56, null], "900 K": [-421, -230, -83, null]}, "b": {"300 K": [-276, -108, -28, null], "600 K": [-366, -180, -56, null], "900 K": [-421, -230, -83, null]}, "c": {"300 K": [-276, -108, -28, null], "600 K": [-366, -180, -57, null], "900 K": [-421, -230, -83, null]}}, "conductivity_over_relaxation_time_1e18_per_ohm_m_s": {"300 K": [0.15, 1.4, 11, null], "600 K": [0.14, 1.4, 11, null], "900 K": [0.13, 1.3, 11, null]}, "conductivity_over_relaxation_time_by_axis_1e18_per_ohm_m_s": {"a": {"300 K": [0.15, 1.4, 11, null], "600 K": [0.14, 1.4, 11, null], "900 K": [0.13, 1.3, 11, null]}, "b": {"300 K": [0.15, 1.5, 12, null], "600 K": [0.14, 1.4, 12, null], "900 K": [0.14, 1.3, 11, null]}, "c": {"300 K": [0.15, 1.4, 11, null], "600 K": [0.14, 1.4, 11, null], "900 K": [0.13, 1.3, 11, null]}}, "fermi_level_above_the_conduction_band_bottom_eV": {"300 K": [-0.01, 0.08, 0.37, null], "600 K": [-0.09, 0.06, 0.36, null], "900 K": [-0.18, 0.01, 0.35, null]}, "conductivity_mass_in_electron_masses": {"300 K": [0.19, 0.2, 0.25, null], "600 K": [0.2, 0.21, 0.25, null], "900 K": [0.21, 0.22, 0.26, null]}, "seebeck_mass_in_electron_masses": {"300 K": [0.18, 0.18, 0.2, null], "600 K": [0.18, 0.19, 0.21, null], "900 K": [0.19, 0.19, 0.21, null]}, "highest_power_factor_over_relaxation_time_1e10_W_per_m_K2_s": {"300 K": 1.7, "600 K": 4.7, "900 K": 8.5}, "doping_at_that_power_factor_per_cm3": {"300 K": 7e+18, "600 K": 2e+19, "900 K": 4e+19}, "seebeck_coefficient_at_that_power_factor_microvolt_per_K": {"300 K": -134, "600 K": -133, "900 K": -136}, "gap_of_these_bands_eV": 2.35}, "ground_state": {"method": "r²SCAN", "program": "dft", "energy_above_hull_meV_per_atom": 12, "magnetic_order": "none"}, "notes_on_the_results": {"notes": ["The bands are r²SCAN's, corrected by a fit to HSE06's own levels at 52 k-points. Near the edges the fit misses a point that is left out of it by about 2 meV, on average.", "The bands have a gap of 2.35 eV, against a gap of 1.76 eV in r²SCAN with spin–orbit coupling.", "Within 0.3 eV of their bottom, the conduction bands have minima at Γ (one valley).", "A null Seebeck coefficient at one doping is where the Fermi level would lie over 0.5 eV beyond the gap, which wasn't calculated."], "on_the_method": {"known_error": "In our only tests with gaps over 1 eV in r²SCAN, on three oxides and TiCoSb, whose gaps reach 2.2 eV, it fell short of all 14 measured coefficients, typically by a third."}}, "run_times": {"this_property": ["r²SCAN+SOC single point with band energies, 3 runs (6 atoms, 64 k-points): from 12 s (bands at 116 k-points) to 23 s (bands at 119 k-points) on 16 vCPUs (AMD EPYC), summing to 50 s.", "r²SCAN+SOC single point with band energies, 3 runs (6 atoms, 64 k-points): from 21 s to 28 s (both of those: bands at 12 k-points) on 4 vCPUs (AMD EPYC), summing to 74 s.", "Gaussian-process model of a hybrid's correction to the bands, 3 runs: 1 to 2 s each on 4 vCPUs (AMD EPYC), summing to 5 s.", "HSE06+SOC single point with band energies, 2 runs (6 atoms, 48 k-points, light settings): 98 s (bands at 16 k-points) and 2.3 min (bands at 21 k-points) on 16 vCPUs (AMD EPYC).", "BoltzTraP2, band interpolation and Boltzmann transport (6 atoms, 10 bands, 266 irreducible k-points): 12 s on 4 vCPUs (AMD EPYC).", "BoltzTraP2, band interpolation and search for valleys (6 atoms, 10 bands, 266 irreducible k-points): 10 s on 4 vCPUs (AMD EPYC).", "Together these used 82 vCPU-minutes."]}}